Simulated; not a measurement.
{"series": "Exchange of hydroxide, oxide or water for C₂H₂O₄, to give W(VI) with 2 × oxalate, at a net charge of q", "what_changes": "the net charge q, by protons", "about": "These values are gathered from the members' own records, and the series may have further members that aren't given here. A pair of members is compared in the methods that have both. The methods disagree on it if two put it in opposite orders, each by more than any stated margin, and it's otherwise too close to tell if one is within that margin. Signs are counted likewise. A percentage is null where the mean size is within the margin. Agreement between methods doesn't show that they're right.", "quantities": [{"quantity": "log₁₀ K of exchange, with 12 outer waters", "methods_and_checks": ["Single points in def2-TZVPD and SMD water, with any CCSD(T) in a local approximation (DLPNO) and near its basis limit, on B3LYP-D4's structures and vibrations of the lowest forms that a learned potential proposed, at 25 °C. Any CCSD(T) has ωB97M-V's outer waters. All methods share their arrangements, which scatter by about 6 kJ/mol a solute, so small differences between members may be chance. We found too few measured constants of this sort to check it. As a rough guide, this is the check of our binding constants. Against 553 binding constants that were measured, or follow from measured constants, ωB97M-V's values with 12 outer waters were 2.5 powers of ten off on average (50% of their mean size), with a mean error of +1.8.", {"for": ["q = −1", "q = −2"], "about": "The local approximation can err more for a metal's oxo ions than for other species. On seven such reactions it was within 0.04 eV of canonical CCSD(T) for four, and off by 1.0, 2.2 and 2.3 powers of ten for the rest, the last being for HMnO₄'s pKa with no outer waters, which it puts at −2.0 against the canonical −4.3 (about 50% off)."}], "members": [{"member": "q = 0", "note": "[WO(C₂O₄)(OH)₂(H₂O)] + C₂H₂O₄ ⇌ [WO₂(C₂HO₄)(C₂H₂O₄)(OH)(H₂O)]. Its record lists a doubt.", "ωB97M-V": -9.5, "PBE0-D3(BJ)": -11.2, "r²SCAN-D4": -11.3}, {"member": "q = −1", "note": "[WO₂(C₂O₄)(OH)(H₂O)]⁻ + C₂H₂O₄ ⇌ [WO₂(C₂HO₄)(C₂O₄)(H₂O)]⁻ + H₂O. Its record lists a doubt.", "ωB97M-V": -6.4, "PBE0-D3(BJ)": -8.1, "r²SCAN-D4": -8.4, "CCSD(T)": -5.4}, {"member": "q = −2", "note": "[WO₂(C₂O₄)(OH)₂]²⁻ + C₂H₂O₄ ⇌ [WO₂(C₂HO₄)(C₂O₄)(OH)]²⁻ + H₂O.", "ωB97M-V": 0.6, "PBE0-D3(BJ)": 0.3, "r²SCAN-D4": -1.2, "CCSD(T)": 1.5}], "agreement": {"margin": 0.5, "all methods": {"on_each_member's_sign": {"agree": 2, "disagree": 1}, "on_each_pair's_order": {"agree": 3, "disagree": 0}}, "PBE0-D3(BJ) against ωB97M-V": {"on_each_member's_sign": {"agree": 2, "disagree": 0, "too_close_to_tell": 1}, "on_each_pair's_order": {"agree": 3, "disagree": 0}, "mean_difference": -1.23, "mean_absolute_difference_as_percent_of_the_mean_size": 22.4, "mean_absolute_difference_in_changes_between_members_as_percent_of_their_mean_size": 13.9}, "r²SCAN-D4 against ωB97M-V": {"on_each_member's_sign": {"agree": 2, "disagree": 1}, "on_each_pair's_order": {"agree": 3, "disagree": 0}, "mean_difference": -1.87, "mean_absolute_difference_as_percent_of_the_mean_size": 33.9, "mean_absolute_difference_in_changes_between_members_as_percent_of_their_mean_size": 2.0}, "CCSD(T) against ωB97M-V": {"on_each_member's_sign": {"agree": 2, "disagree": 0}, "on_each_pair's_order": {"agree": 1, "disagree": 0}, "mean_difference": 0.95, "mean_absolute_difference_as_percent_of_the_mean_size": 27.1, "mean_absolute_difference_in_changes_between_members_as_percent_of_their_mean_size": 1.4}}}, {"quantity": "log₁₀ K of exchange, with no outer waters", "methods_and_checks": ["Single points in def2-TZVPD and SMD water, with any CCSD(T) in a local approximation (DLPNO) and near its basis limit, on B3LYP-D4's structures and vibrations of the lowest forms that a learned potential proposed, at 25 °C. Each species' form was chosen by ωB97M-V, allowing for outer waters, and so needn't be its lowest without them, or in another method. We found too few measured constants of this sort to check it. As a rough guide, this is the check of our binding constants. Against 553 binding constants that were measured, or follow from measured constants, ωB97M-V's values with no outer waters were 9.3 powers of ten off on average (185% of their mean size), with a mean error of +9.3.", {"for": ["q = −1", "q = −2"], "about": "The local approximation can err more for a metal's oxo ions than for other species. On seven such reactions it was within 0.04 eV of canonical CCSD(T) for four, and off by 1.0, 2.2 and 2.3 powers of ten for the rest, the last being for HMnO₄'s pKa with no outer waters, which it puts at −2.0 against the canonical −4.3 (about 50% off)."}], "members": [{"member": "q = 0", "note": "[WO(C₂O₄)(OH)₂(H₂O)] + C₂H₂O₄ ⇌ [WO₂(C₂HO₄)(C₂H₂O₄)(OH)(H₂O)]. Its record lists a doubt.", "ωB97M-V": -7.3, "PBE0-D3(BJ)": -6.9, "r²SCAN-D4": -6.8, "LC-ωPBE-D3(BJ)": -7.8}, {"member": "q = −1", "note": "[WO₂(C₂O₄)(OH)(H₂O)]⁻ + C₂H₂O₄ ⇌ [WO₂(C₂HO₄)(C₂O₄)(H₂O)]⁻ + H₂O. Its record lists a doubt.", "ωB97M-V": -2.5, "PBE0-D3(BJ)": -2.3, "r²SCAN-D4": -2.3, "LC-ωPBE-D3(BJ)": -2.4, "CCSD(T)": -1.5}, {"member": "q = −2", "note": "[WO₂(C₂O₄)(OH)₂]²⁻ + C₂H₂O₄ ⇌ [WO₂(C₂HO₄)(C₂O₄)(OH)]²⁻ + H₂O.", "ωB97M-V": 5.8, "PBE0-D3(BJ)": 6.3, "r²SCAN-D4": 6.3, "LC-ωPBE-D3(BJ)": 5.8, "CCSD(T)": 6.7}], "agreement": {"margin": 0.5, "all methods": {"on_each_member's_sign": {"agree": 3, "disagree": 0}, "on_each_pair's_order": {"agree": 3, "disagree": 0}}, "PBE0-D3(BJ) against ωB97M-V": {"on_each_member's_sign": {"agree": 3, "disagree": 0}, "on_each_pair's_order": {"agree": 3, "disagree": 0}, "mean_difference": 0.367, "mean_absolute_difference_as_percent_of_the_mean_size": 7.1, "mean_absolute_difference_in_changes_between_members_as_percent_of_their_mean_size": 2.3}, "r²SCAN-D4 against ωB97M-V": {"on_each_member's_sign": {"agree": 3, "disagree": 0}, "on_each_pair's_order": {"agree": 3, "disagree": 0}, "mean_difference": 0.4, "mean_absolute_difference_as_percent_of_the_mean_size": 7.7, "mean_absolute_difference_in_changes_between_members_as_percent_of_their_mean_size": 2.3}, "LC-ωPBE-D3(BJ) against ωB97M-V": {"on_each_member's_sign": {"agree": 3, "disagree": 0}, "on_each_pair's_order": {"agree": 3, "disagree": 0}, "mean_difference": -0.133, "mean_absolute_difference_as_percent_of_the_mean_size": 3.8, "mean_absolute_difference_in_changes_between_members_as_percent_of_their_mean_size": 4.6}, "CCSD(T) against ωB97M-V": {"on_each_member's_sign": {"agree": 2, "disagree": 0}, "on_each_pair's_order": {"agree": 1, "disagree": 0}, "mean_difference": 0.95, "mean_absolute_difference_as_percent_of_the_mean_size": 22.9, "mean_absolute_difference_in_changes_between_members_as_percent_of_their_mean_size": 1.2}}}, {"quantity": "the product's shortest bond from the centre to that ligand, in Å", "methods_and_checks": ["B3LYP-D4 in C-PCM water, with no outer waters. Each species' form was chosen by ωB97M-V, allowing for outer waters, and so needn't be its lowest without them, or in another method."], "members": [{"member": "q = 0", "note": "In [WO₂(C₂HO₄)(C₂H₂O₄)(OH)(H₂O)].", "B3LYP-D4": 2.054}, {"member": "q = −1", "note": "In [WO₂(C₂HO₄)(C₂O₄)(H₂O)]⁻.", "B3LYP-D4": 2.017}, {"member": "q = −2", "note": "In [WO₂(C₂HO₄)(C₂O₄)(OH)]²⁻.", "B3LYP-D4": 2.08}]}]}